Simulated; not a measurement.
{"formula": "NaTbGeO4", "space_group": "Pnma", "property": "effective masses", "method": {"name": "r²SCAN without spin–orbit coupling or phonons, as the bare bands' conductivity masses, averaged over each edge's carriers at 300 K", "program": "Our DFT code and BoltzTraP2 26.3.1"}, "notes": ["A carrier's mass is the harmonic mean over directions.", "The distance to the next band is the least at one k-point, among the states within 0.1 eV of the edge.", "Real 4f levels, which are left out, can lie within the gap, and then take the place of a band edge.", "Values are capped at 50 mₑ. A heavier mass is only rough, and the interpolation's noise can make it far too light.", "Coordinates of k are in the reciprocal axes of the conventional cell.", "The remaining notes are on the crystal's structure and ground state.", "Tb is calculated as trivalent, with its 4f electrons held in the core, so their moment and levels are left out. Its PAW file is pslibrary's, regenerated with an added f projector that was set by agreement with VASP.", "Tb's filled 4f level can really lie above the anions' bands, and narrow the gap greatly.", "The gap in r²SCAN is usually too narrow, unless a real 4f level lies inside it."], "caution": "Some of these results are doubtful; see the notes after them.", "values": {"electron_mass_mₑ": 0.45, "electron_masses_by_direction_mₑ": {"along a": 0.42, "along c": 0.46, "along b": 0.47}, "electron_density_of_states_mass_mₑ": 0.44, "effective_density_of_conduction_states_at_300_K_per_cm3": 7.4e+18, "conduction_bottom_at": "Γ", "distance_to_the_next_conduction_band_eV": 1.15, "hole_mass_mₑ": 3.3, "hole_masses_by_direction_mₑ": {"along b": 1.4, "along c": 4.6, "along a": "over 50"}, "hole_density_of_states_mass_mₑ": 6.6, "effective_density_of_valence_states_at_300_K_per_cm3": 4.2e+20, "valence_top_at": "zone-boundary point k = (0.5, 0, 0.5)", "distance_to_the_next_valence_band_eV": 0.0}, "structure": {"cell": {"a": 11.459, "b": 6.47, "c": 5.274}, "sites": [["Na", "4a", 0, 0, 0], ["Tb", "4c", 0.2223, 0.25, 0.4973], ["Ge", "4c", 0.4038, 0.25, 0.0574], ["O", "4c", 0.0453, 0.25, 0.3212], ["O", "4c", 0.3908, 0.25, 0.7309], ["O", "8d", 0.1723, 0.543, 0.7093]], "relaxed_in": "r²SCAN", "starting_structure": "a calculated one from the Materials Project"}, "ground_state": {"method": "r²SCAN", "program": "our DFT code", "energy_above_hull_meV_per_atom": 0, "magnetic_order_without_4f_moments": "none"}, "notes_on_the_results": {"notes": ["Holes, whose edge lies at the zone-boundary point k = (0.5, 0, 0.5): 1.45 mₑ along b, 4.58 along c and 130 along a, with a harmonic mean of 3.28. Their density-of-states mass, with all bands and valleys, is 6.55 mₑ. Two bands meet at the edge."], "on_the_method": {"known_error": "We have no test on bands as narrow as its holes', whose masses depend strongly on the functional, and whose real carriers often hop as small polarons."}}, "run_times": {"this_property": ["Our DFT code, r²SCAN single point with band energies, 6 runs (28 atoms, 24 k-points): from 10 s (bands at 29 k-points) to 41 s (bands at 320 k-points) on 16 vCPUs (AMD EPYC), summing to 2.3 min.", "BoltzTraP2, band interpolation and Boltzmann transport (28 atoms, 10 bands, 425 irreducible k-points): 14 s on 4 vCPUs (AMD EPYC).", "Together these used 37 vCPU-minutes."]}}